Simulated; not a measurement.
{"formula": "C5H22B11NSn", "space_group": "P-1", "property": "orbital make-up of the electronic states", "method": {"name": "r²SCAN+rVV10, with Löwdin's projections of the states", "program": "our DFT code", "known_error": "In our tests on 61 crystals, our DFT code and VASP agreed within 0.05 eV on a centre and 1 point on a share nine times in ten, but another choice of orbitals often changes a share by 10 to 60% of itself, and typically moves a centre by 0.1 eV, or by 0.3 for an early metal's d and 0.7 for a metal's p."}, "notes": ["Our DFT code projects the states on free atoms' orbitals, made orthogonal by Löwdin's method, and our own script averages over energy, so counts and shares are approximate.", "A shell's centre is the mean energy of the middle 80% of its filled states, over all its element's atoms, and its marks are the means around their 10% and 90% points. Its count includes its share of the bonds, so a formally empty shell has one too.", "Energies are from the valence-band top, and states are counted down to −12 eV, or −17 for Sn 5s. A shell may have gaps between its marks, so its centre is a mean and needn't be a level. Weight in a distant band can pull a mark far out, and the centre too.", "The shares of the highest filled and the lowest empty state are means over any states that are degenerate with them. Those within 0.3 eV can differ, since a flatter band nearby can outweigh that state.", "The rest of the states lies in shells that aren't named, such as most elements' outer s, or in no orbital, as between the atoms.", "These states are calculated without spin–orbit coupling, which would split Sn 5p.", "The remaining notes are on the crystal's structure and ground state.", "In a crystal of molecules, the gap in r²SCAN+rVV10 was typically 35 to 45% narrower than by G₀W₀ in our tests."], "caution": "Some of these results are doubtful; see the notes after them.", "values": {"filled_shells": {"N 2p": {"electrons_per_atom": 3.4, "centre_eV": -5.63, "lower_mark_eV": -10.3, "upper_mark_eV": -2.0}, "H 1s": {"electrons_per_atom": 0.8, "centre_eV": -3.65, "lower_mark_eV": -7.6, "upper_mark_eV": -1.0}, "Sn 5s": {"electrons_per_atom": 1.0, "centre_eV": -6.51, "lower_mark_eV": -11.3, "upper_mark_eV": -3.0}, "Sn 5p": {"electrons_per_atom": 1.7, "centre_eV": -1.96, "lower_mark_eV": -7.3, "upper_mark_eV": 0.0}, "B 2p": {"electrons_per_atom": 2.4, "centre_eV": -2.63, "lower_mark_eV": -7.6, "upper_mark_eV": -0.4}, "C 2p": {"electrons_per_atom": 3.1, "centre_eV": -4.4, "lower_mark_eV": -7.6, "upper_mark_eV": -2.2}}, "shares_within_0.3_eV_of_the_valence_band_top_percent": {"B 2p": 65, "Sn 5p": 18, "H 1s": 12, "C 2p": 2, "N 2p": 1, "the rest": 2}, "shares_within_0.3_eV_of_the_conduction_band_bottom_percent": {"C 2p": 55, "N 2p": 26, "H 1s": 8, "B 2p": 6, "Sn 5p": 1, "the rest": 5}, "shares_of_the_highest_filled_state_percent": {"B 2p": 65, "Sn 5p": 17, "H 1s": 14, "C 2p": 2, "N 2p": 1, "the rest": 2}, "shares_of_the_lowest_empty_state_percent": {"C 2p": 53, "N 2p": 24, "H 1s": 9, "B 2p": 7, "Sn 5s": 1, "the rest": 6}}, "structure": {"cell": {"a": 7.001, "b": 9.484, "c": 11.275, "alpha": 86.33, "beta": 87.89, "gamma": 70.28}, "sites": [["N", "2i", 0.0985, 0.1189, 0.2039], ["H", "2i", 0.0431, 0.5896, 0.8776], ["H", "2i", 0.0359, 0.8392, 0.0885], ["H", "2i", 0.0977, 0.1115, 0.657], ["H", "2i", 0.0858, 0.3429, -0.0125], ["H", "2i", 0.0922, 0.5739, 0.2631], ["H", "2i", 0.117, 0.8646, 0.6618], ["H", "2i", 0.1188, 0.6904, 0.7273], ["H", "2i", 0.1274, 0.2453, 0.4653], ["H", "2i", 0.2142, 0.4005, 0.0942], ["H", "2i", 0.1786, 0.4044, 0.393], ["H", "2i", 0.19, 0.651, 0.4986], ["H", "2i", 0.2018, 0.9851, 0.465], ["H", "2i", 0.2504, 0.9207, 0.8518], ["H", "2i", 0.2612, 0.7421, 0.9143], ["H", "2i", 0.2475, 0.3478, 0.812], ["H", "2i", 0.3397, 0.2168, 0.3649], ["H", "2i", 0.3334, 0.1224, 0.0972], ["H", "2i", 0.4175, 0.7551, 0.7905], ["H", "2i", 0.4255, 0.5702, 0.0823], ["H", "2i", 0.4354, 0.8886, 0.0508], ["H", "2i", 0.4556, 0.013, 0.7254], ["H", "2i", 0.4746, 0.5552, 0.6719], ["Sn", "2i", 0.4323, 0.2858, 0.5717], ["B", "2i", 0.0779, 0.8394, 0.3166], ["B", "2i", 0.1571, 0.8083, 0.1659], ["B", "2i", 0.1907, 0.654, 0.2693], ["B", "2i", 0.206, 0.9514, 0.24], ["B", "2i", 0.248, 0.7001, 0.4096], ["B", "2i", 0.2565, 0.8954, 0.3905], ["B", "2i", 0.3863, 0.6522, 0.1625], ["B", "2i", 0.3939, 0.838, 0.144], ["B", "2i", 0.4171, 0.3009, 0.7744], ["B", "2i", 0.4485, 0.5767, 0.3086], ["B", "2i", 0.4628, 0.895, 0.2771], ["C", "2i", 0.1018, 0.3453, 0.0836], ["C", "2i", 0.1061, 0.8047, 0.7461], ["C", "2i", 0.1841, 0.1887, 0.1299], ["C", "2i", 0.243, 0.2899, 0.4297], ["C", "2i", 0.2682, 0.8061, 0.8314]], "relaxed_in": "r²SCAN+rVV10", "starting_structure": "a measured one from the Crystallography Open Database"}, "ground_state": {"method": "r²SCAN+rVV10", "program": "our DFT code", "energy_above_hull_meV_per_atom": 126, "magnetic_order": "none"}, "notes_on_the_results": {"notes": ["What a shell has below the lowest energy that is counted, as in the 2s bands of N, O and F, is left out, so its count can be short. That limit may run through a band here, so the marks and centres of N 2p may depend on it.", "The remaining notes are on the crystal's structure and ground state.", "Its volume ends 5% smaller than in the measured structure from which it began. The calculation leaves out thermal and zero-point expansion."]}, "run_times": {"this_property": ["Our DFT code, r²SCAN+rVV10 single point with density of states (80 atoms, 36 k-points, 315-point k-mesh for the density of states): 3.1 min on 16 vCPUs (AMD EPYC)."]}}